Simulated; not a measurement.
{"formula": "CrFeCo14", "space_group": "P4/mmm", "property": "relaxed structure and formation energy", "method": {"name": "r²SCAN", "program": "dft", "known_error": "On magnetic metals in our tests, it missed measured formation enthalpies by 0.08 eV per atom and volumes by 2% on average. Its competing phases and elements may have used any of our builds. Put on one zero, their energies agreed within 0.13 meV per atom in nine of ten, but about one magnetic run in fifty ended in another state."}, "notes": ["A learned potential took the relaxation's first steps, and DFT finished it. No distortion of lower symmetry was looked for, except any that an order of spins or orbitals brings, so the crystal may be unstable against one.", "The hull is built from a list of measured and predicted phases of these elements, in the same method. Most of those were relaxed by a learned potential and then loosely by DFT, which in a few left the potential's cell as it was.", "In our tests the cohesive energies of 22 transition metals missed by 0.4 eV per atom on average, and a compound carries its elements' errors in proportion.", "The states at the Fermi level are averaged over about 0.1 eV.", "A label such as Co1 counts that element's sites, in the structure's order.", "Our list of phases has no other structure of this formula, so none was compared.", "r²SCAN puts the magnetic metals Cr, Fe and Co too low in energy beside many of their compounds, so one that has been made can seem unstable, most of all where that element is among its competing phases. In our tests, the formation energies of CoSb, Co₂P, Zr₂Co, HfCo₂, FeGe, FeSi and Cr₃Si lay about 0.1 to 0.2 eV per atom above measured ones, but those of Pt's alloys with Cr or Fe (CrPt₃, FePt, FePt₃ and Fe₃Pt) lay about as far below.", "r²SCAN can give a metal moments that are too large, or that the real one lacks, and can choose the wrong order."], "values": {"formation_energy_eV_per_atom": 0.056, "energy_above_hull_meV_per_atom": 84, "cohesive_energy_eV_per_atom": 4.59, "band_gap_eV": 0.0, "states_at_fermi_level_per_eV_per_atom": 0.65, "unenhanced_sommerfeld_coefficient_mJ_per_K2_per_mol_of_atoms": 1.53, "density_g_per_cm3": 8.78, "volume_Å3_per_atom": 11.03, "magnetic_order": "ferrimagnetic", "kind_of_order_is_decided_in_this_method": true, "net_moment_μB_per_formula_unit": 24.79, "dimensions_of_bonding": 3, "is_polar": false, "nearest_neighbours_Å": {"Co–Co": 2.48, "Cr–Co": 2.5, "Fe–Co": 2.5}, "neighbours": {"Cr": "12 Co (4 at 2.50 and 8 at 2.52 Å) [cuboctahedron]", "Fe": "12 Co (4 at 2.50 and 8 at 2.52 Å) [cuboctahedron]", "Co1, Co2 and Co3": "12 Co at 2.48 to 2.50 Å [cuboctahedron]", "Co4": "2 Cr at 2.50 Å, 2 Fe at 2.50 Å and 8 Co at 2.52 Å [cuboctahedron]", "Co5": "10 Co (4 at 2.48, 4 at 2.50 and 2 at 2.52 Å), 1 Fe at 2.52 Å and 1 Cr at 2.52 Å [cuboctahedron]"}, "shortest_distances_of_other_pairs_Å": {"Cr–Fe": 3.54}, "lowest_mixture_of_other_formulas": [{"formula": "Co", "share_of_atoms": 0.792}, {"formula": "Fe3Co4", "space_group": "I4/mmm", "share_of_atoms": 0.146, "formation_energy_eV_per_atom": -0.189, "structure_is_from": "Alexandria"}, {"formula": "Cr", "share_of_atoms": 0.062}], "energy_above_that_mixture_meV_per_atom": 84}, "structure": {"cell": {"a": 5.002, "c": 7.055}, "sites": [["Cr", "1a", 0, 0, 0], ["Fe", "1c", 0.5, 0.5, 0], ["Co", "1b", 0, 0, 0.5], ["Co", "1d", 0.5, 0.5, 0.5], ["Co", "2e", 0, 0.5, 0.5], ["Co", "2f", 0, 0.5, 0], ["Co", "8r", 0.2502, 0.2502, 0.254]], "relaxed_in": "r²SCAN", "before_relaxation": {"source": "a calculated one from the Alexandria database", "space_group": "P4/mmm", "cell": {"a": 4.981, "c": 7.082}, "sites": [["Cr", "1a", 0, 0, 0], ["Fe", "1c", 0.5, 0.5, 0], ["Co", "1b", 0, 0, 0.5], ["Co", "1d", 0.5, 0.5, 0.5], ["Co", "2e", 0, 0.5, 0.5], ["Co", "2f", 0, 0.5, 0], ["Co", "8r", 0.2494, 0.2494, 0.2524]]}}, "notes_on_the_results": {"notes": ["The formation energy is relative to antiferromagnetic bcc Cr, ferromagnetic bcc Fe and ferromagnetic fcc Co (lower in r²SCAN than its usual form)."]}, "run_times": {"relaxation_and_ground_state": ["The learned potential PET-OMat, first guess at the structure, which DFT may not use (16 atoms): 11 s on 4 vCPUs (AMD EPYC).", "r²SCAN single point, 41 runs (16 atoms): from 29 s to 3.3 min (both of those: 245 k-points, spin-polarised, light settings) on 4 vCPUs (Intel Xeon), summing to 53 min.", "r²SCAN single point, 53 runs (spin-polarised): from 11 s to 4.7 min (both of those: 16 atoms, 245 k-points, light settings) on 16 vCPUs, summing to 44 min.", "r²SCAN relaxation, 3 runs (16 atoms, 216 k-points, spin-polarised): from 28 s (5 steps) to 2.6 min (10 steps) on 16 vCPUs, summing to 3.6 min.", "r²SCAN single point with band energies (16 atoms, 1,210 k-points, bands at 144 k-points, spin-polarised): 76 s on 16 vCPUs (Intel Xeon).", "Together these used 17 vCPU-hours."]}}